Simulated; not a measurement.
{"formula": "Sr2ZnSe3", "space_group": "Pnma", "property": "orbital make-up of the electronic states", "method": {"name": "r²SCAN+rVV10, with Löwdin's projections of the states", "program": "our DFT code", "known_error": "In our tests on 61 crystals, our DFT code and VASP agreed within 0.05 eV on a centre and 1 point on a share nine times in ten, but another choice of orbitals often changes a share by 10 to 60% of itself, and typically moves a centre by 0.1 eV, or by 0.3 for an early metal's d and 0.7 for a metal's p."}, "notes": ["Our DFT code projects the states on free atoms' orbitals, made orthogonal by Löwdin's method, and our own script averages over energy, so counts and shares are approximate.", "A shell's centre is the mean energy of the middle 80% of its filled states, over all its element's atoms, and its marks are the means around their 10% and 90% points. Its count includes its share of the bonds, so a formally empty shell has one too.", "In our tests against measurement (in arXiv:1505.05245 and arXiv:2007.11150), r²SCAN put the d states of Zn and Cd 1.6 to 3.2 eV too high.", "Energies are from the valence-band top, and states are counted down to −17 eV. A shell may have gaps between its marks, so its centre is a mean and needn't be a level. Weight in a distant band can pull a mark far out, and the centre too.", "The shares of the highest filled and the lowest empty state are means over any states that are degenerate with them. Those within 0.3 eV can differ, since a flatter band nearby can outweigh that state.", "The empty d shell of Sr is projected on for the shares, and not for the counts.", "The d shell of Sr is wide enough to take in part of the neighbours' states, so its weight in the filled states can be too high.", "These states are calculated without spin–orbit coupling, which would split Se 4p.", "The remaining notes are on the crystal's structure and ground state.", "The gap in r²SCAN+rVV10 is typically 20 to 30% too narrow, by our tests."], "caution": "Some of these results are doubtful; see the notes after them.", "values": {"filled_shells": {"Zn 3d": {"electrons_per_atom": 10.0, "centre_eV": -6.42, "lower_mark_eV": -6.6, "upper_mark_eV": -6.3}, "Se 4p": {"electrons_per_atom": 5.4, "centre_eV": -1.71, "lower_mark_eV": -3.7, "upper_mark_eV": -0.5}}, "shares_within_0.3_eV_of_the_valence_band_top_percent": {"Se 4p": 92, "Sr 4d": 4, "Zn 3d": 2, "the rest": 2}, "shares_within_0.3_eV_of_the_conduction_band_bottom_percent": {"Sr 4d": 40, "Se 4p": 10, "the rest": 50}, "shares_of_the_highest_filled_state_percent": {"Se 4p": 94, "Sr 4d": 2, "Zn 3d": 2, "the rest": 2}, "shares_of_the_lowest_empty_state_percent": {"Se 4p": 8, "Sr 4d": 7, "the rest": 85}}, "structure": {"cell": {"a": 8.796, "b": 4.212, "c": 17.04}, "sites": [["Sr", "4c", 0.0777, 0.25, 0.2143], ["Sr", "4c", 0.2463, 0.25, 0.9592], ["Zn", "4c", 0.1312, 0.25, 0.6351], ["Se", "4c", 0.0066, 0.25, 0.4011], ["Se", "4c", 0.1858, 0.25, 0.7761], ["Se", "4c", 0.3786, 0.25, 0.5712]], "relaxed_in": "r²SCAN+rVV10", "starting_structure": "a calculated one from the Open Quantum Materials Database"}, "ground_state": {"method": "r²SCAN+rVV10", "program": "our DFT code", "energy_above_hull_meV_per_atom": 39, "magnetic_order": "none"}, "notes_on_the_results": {"notes": ["The rest of the states lies in shells that aren't named, such as most elements' outer s, or in no orbital, as between the atoms. At the conduction-band bottom it is so large that the named shells are a poor description. Most metals' empty p shells aren't projected on, so their neighbours' counts and shares take in part of that weight."]}, "run_times": {"this_property": ["Our DFT code, r²SCAN+rVV10 single point with density of states, 2 runs (24 atoms, 54 k-points, 364-point k-mesh for the density of states): 85 to 86 s each on 16 vCPUs (AMD EPYC).", "Of these, the runs added for the analysis of the shells (methods run: r²SCAN+rVV10) used 23 vCPU-minutes.", "Of these, the runs added for the analysis of the band edges (methods run: r²SCAN+rVV10) used 23 vCPU-minutes.", "A calculation may also rest on runs that weren't added for it."]}}